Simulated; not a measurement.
{"formula": "KAg2SbS4", "space_group": "I-42m", "property": "dielectric response", "method": {"name": "r²SCAN perturbation theory for the field, and r²SCAN+rVV10 finite displacements for the vibrations, at 0 K", "program": "dft", "known_error": "In our tests against measurements, in r²SCAN, electronic permittivities over 5, in transition metals' compounds, were typically 16% too high (12 crystals), and static ones under 20 in those compounds were 13% off (10, mostly measured at room temperature)."}, "notes": ["In our tests on crystals that have gaps under 1.5 eV and no Pb or Bi, the electronic permittivity was up to 40% off.", "The indices and the reflectance, at normal incidence, hold well below the gap and above the vibrations, and the polarisability is by Clausius and Mossotti's relation. A single permittivity is a mean over directions, and the single index and the reflectance follow from the mean electronic permittivity. The principal indices are listed lowest first, and the birefringence is their spread.", "Tensors have x along a and y in the plane of a and b, and a Born tensor is that of the atom at its site's listed position, with a row for each direction of the field.", "The listed frequencies are harmonic, at Γ and transverse, with each degenerate set given once, and a negative one is imaginary. Stability away from Γ wasn't calculated.", "The static permittivity is for a cell that keeps its shape, so it leaves out any part from a piezoelectric strain.", "The values leave out spin–orbit coupling.", "The remaining notes are on the crystal's structure and ground state.", "r²SCAN+rVV10 puts Cu's and Ag's filled d levels too high, so such a compound's gap is typically 0.6 to 1.1 eV too narrow, and can close."], "caution": "Some of these results are doubtful; see the notes after them.", "structure": {"cell": {"a": 6.865, "c": 8.349}, "sites": [["K", "2a", 0, 0, 0], ["Ag", "4d", 0, 0.5, 0.25], ["Sb", "2b", 0, 0, 0.5], ["S", "8i", 0.1996, 0.1996, 0.3409]], "relaxed_in": "r²SCAN+rVV10", "starting_structure": "a measured one from the Crystallography Open Database"}, "values": {"static_permittivity": 9.76, "electronic_permittivity": 6.06, "ionic_permittivity": 3.69, "refractive_index": 2.46, "principal_refractive_indices": [2.289, 2.545, 2.545], "birefringence": 0.256, "reflectance_below_the_gap": 0.178, "electronic_polarisability_Å3_per_formula_unit": 29.5, "static_permittivity_tensor": [[9.86, 0, 0], [0, 9.86, 0], [0, 0, 9.55]], "electronic_permittivity_tensor": [[6.48, 0, 0], [0, 6.48, 0], [0, 0, 5.24]], "born_charges_e": [{"site": "K", "mean": 1.24, "tensor": [[1.24, 0, 0], [0, 1.24, 0], [0, 0, 1.26]]}, {"site": "Ag", "mean": 1.14, "tensor": [[1.36, -0.09, 0], [0.09, 1.36, 0], [0, 0, 0.7]]}, {"site": "Sb", "mean": 3.17, "tensor": [[2.85, 0, 0], [0, 2.85, 0], [0, 0, 3.81]]}, {"site": "S", "mean": -1.67, "tensor": [[-1.7, -0.29, 0.28], [-0.29, -1.7, 0.28], [0.43, 0.43, -1.62]]}], "infrared_active_frequencies_cm-1": [39, 57, 75, 109, 118, 150, 169, 223, 364, 379], "permittivity_that_each_adds": [0.62, 0.54, 0.0, 0.13, 0.31, 0.37, 0.57, 0.68, 0.19, 0.28], "other_optical_frequencies_cm-1": [-11, 150, 212, 218, 353], "highest_polar_longitudinal_frequency_cm-1": 392}, "ground_state": {"method": "r²SCAN+rVV10", "program": "dft", "energy_above_hull_meV_per_atom": 8, "magnetic_order": "none"}, "notes_on_the_results": {"notes": ["The least direct gap is only 1.34 eV in r²SCAN+rVV10, whose gaps are usually too narrow, so the electronic permittivity and the figures that grow with it may be too large. In our tests r²SCAN's ε∞ was 7% above measurement in GaAs, but 29% in Cu₂O, whose band edge has d states.", "Of the 3.69 that the ions add to the mean permittivity, 0.68 comes from the vibration at 223 cm⁻¹ (kinetic energy 82% S and 12% Ag), 0.62 from that at 39 cm⁻¹ (41% S, 31% Ag and 22% K) and 0.57 from that at 169 cm⁻¹ (65% S, 22% Sb and 13% K).", "The lowest optical vibration's kinetic energy is 100% Ag, and the highest one's 79% S and 21% Sb.", "The lowest frequency is too near zero to tell whether the crystal would distort, since for such a vibration a real one under 20 cm⁻¹ can't be told from an imaginary one."]}, "run_times": {"this_property": ["r²SCAN+rVV10 finite-difference Γ-point phonons with their ground state (8 atoms, 5×5×5 k-mesh): 3.0 min on 4 vCPUs (Intel Xeon Platinum 8259CL).", "r²SCAN DFPT permittivity and Born charges with their ground state (8 atoms, 5×5×5 k-mesh, further k-points of its own for the field's response): 24 s on 16 vCPUs (AMD EPYC).", "Together these used 18 vCPU-minutes."]}}